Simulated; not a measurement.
{"formula": "NaTl", "space_group": "Fd-3m", "property": "relaxed structure and formation energy", "method": {"name": "r²SCAN", "program": "our DFT code", "known_error": "On alloys and other crystals with few anions or none in our tests, it missed measured formation enthalpies by 0.05 eV per atom and volumes by 1.5% on average. Its competing phases and elements may have used one too. Put on one zero, their energies agreed within 0.13 meV per atom in nine of ten, but about one magnetic run in fifty ended in another state."}, "notes": ["A learned potential took the relaxation's first steps, and DFT finished it. No distortion of lower symmetry was looked for, except any that an order of spins or orbitals brings, so the crystal may be unstable against one.", "The values with spin–orbit coupling rest on a further run, with no atom moved. All the others leave it out. In our tests on six compounds, our DFT code and VASP differed by 0.01 eV per atom on average in the coupling's effect on the formation energy.", "The hull is built from a list of measured and predicted phases of these elements, in the same method. Most of those were relaxed by a learned potential and then loosely by DFT, which in a few left the potential's cell as it was.", "Without spin–orbit coupling, which lowers free atoms of Tl, Pb, Bi and Po, the cohesive energy is too high.", "The states at the Fermi level are averaged over about 0.1 eV.", "The formation energy is relative to bcc Na and hcp Tl."], "structure": {"origin_choice": 2, "cell": {"a": 7.489}, "sites": [["Na", "8a", 0.125, 0.125, 0.125], ["Tl", "8b", 0.375, 0.375, 0.375]], "relaxed_in": "r²SCAN", "before_relaxation": {"source": "a measured one from the Crystallography Open Database", "space_group": "Fd-3m", "origin_choice": 2, "cell": {"a": 7.462}, "sites": [["Na", "8a", 0.125, 0.125, 0.125], ["Tl", "8b", 0.375, 0.375, 0.375]]}}, "values": {"formation_energy_eV_per_atom": -0.166, "energy_above_hull_meV_per_atom": 0, "cohesive_energy_eV_per_atom": 1.75, "band_gap_eV": 0.0, "states_at_fermi_level_per_eV_per_atom": 0.26, "unenhanced_sommerfeld_coefficient_mJ_per_K2_per_mol_of_atoms": 0.62, "density_g_per_cm3": 7.19, "volume_Å3_per_atom": 26.25, "magnetic_order": "none", "formation_energy_with_spin_orbit_eV_per_atom": -0.212, "band_gap_with_spin_orbit_eV": 0.0, "states_at_fermi_level_with_spin_orbit_per_eV_per_atom": 0.18, "dimensions_of_bonding": 3, "is_polar": false, "nearest_neighbours_Å": {"Na–Na": 3.24, "Tl–Tl": 3.24}, "neighbours": {"Na": "4 Na at 3.24 Å and 10 Tl (4 at 3.24 and 6 at 3.74 Å)", "Tl": "4 Tl at 3.24 Å and 10 Na (4 at 3.24 and 6 at 3.74 Å)"}, "lowest_mixture_of_other_formulas": [{"formula": "Na3Tl4", "space_group": "R-3m", "share_of_atoms": 0.583, "formation_energy_eV_per_atom": -0.151, "structure_is_from": "the Materials Project"}, {"formula": "Na3Tl2", "space_group": "C2/m", "share_of_atoms": 0.417, "formation_energy_eV_per_atom": -0.148, "structure_is_by_analogy": true}], "energy_above_that_mixture_meV_per_atom": -16}, "measured": ["Measured at an unlisted temperature: a = 7.462 Å (Physica Status Solidi, Sectio A: Applied Research 92, 205, 1985; COD 1522845). The relaxed volume is 1.1% larger.", "Measured: formation enthalpy -37.6 kJ/mol (B32).", "Measured: formation enthalpy -37.6 kJ/mol, or -0.195 eV/atom (B32).", "Measured: volume 26.19 Å³/atom (diffraction).", "Measured: volume 25.97 Å³/atom (diffraction)."], "notes_on_the_results": {"notes": ["Only estimates put some other structures of this formula higher, so one may still be lower. They rest partly on a stored DFT result in VASP's r²SCAN, shifted by a fit to the scale of our DFT code's r²SCAN, and partly on structures that a learned potential relaxed, and DFT didn't. The nearest are in space groups Pm-3m, Cmce and P6_3/mmc, and are estimated to lie about 30, 45 and 50 meV per atom higher.", "The relaxed crystal is itself among the listed phases, one from the Materials Project, and the Materials Project or the COD lists a sample in its space group.", "No moments survive from a start with parallel spins.", "Its electrons could fill whole bands, but these overlap the next by at least 1.25 eV."]}, "run_times": {"relaxation_and_ground_state": ["Our DFT code, r²SCAN single point, 3 runs (4 atoms): from 4 s (7×7×7 k-mesh, spin-polarised, light settings) to 5 s (5×5×5 k-mesh, spin-polarised) on 4 vCPUs (AMD EPYC), summing to 13 s.", "Our DFT code, r²SCAN relaxation, 2 runs (4 atoms, 4 steps): 4 s (7×7×7 k-mesh) and 8 s (13×13×13 k-mesh) on 4 vCPUs (AMD EPYC).", "Our DFT code, r²SCAN single point with band energies (4 atoms, 432 k-points, bands at 83 k-points): 5 s on 4 vCPUs (AMD EPYC).", "Our DFT code, r²SCAN single point with density of states (4 atoms, 11×11×11 k-mesh): 6 s on 4 vCPUs (AMD EPYC).", "Our DFT code, r²SCAN+SOC single point with density of states (4 atoms, 11×11×11 k-mesh): 5 s on 16 vCPUs (AMD EPYC).", "Together these used 3.7 vCPU-minutes."]}}